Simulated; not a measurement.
{"formula": "Ac2MnSnS6", "space_group": "P2_1/c", "property": "magnetocrystalline anisotropy and orbital moments", "method": {"name": "r²SCAN with spin–orbit coupling, in the projected form, by second variation, without the spins' canting", "program": "dft", "known_error": "On insulators with first-row d³ or high-spin d⁵ ions in our tests, it missed the measured anisotropy by up to 0.35 meV per magnetic atom. On eight of those in the DFT code, second variation missed by up to 0.13 meV, which was half of that crystal's measured value, and gave the wrong sign for one with a tiny anisotropy. r²SCAN has no unique form for spins that can tilt. On 60 random magnets with small cells, in the DFT code but with older PAW data and coarser k-meshes, the spin–orbit part in its multicollinear form, which we trust less, differed from the projected form's by a median of 21%, and had the other sign for 6."}, "notes": ["With so heavy an element, second variation can be a third off a self-consistent result.", "The anisotropy is for 0 K, and includes the dipolar energy. We haven't tested the orbital moments against measurements.", "The remaining notes are on the crystal's structure and ground state.", "r²SCAN can choose the wrong magnetic order, or give one to a crystal that really has none."], "caution": "The crystal's structure or ground state is in some doubt; see the notes after the results.", "structure": {"cell": {"a": 6.702, "b": 7.315, "c": 11.77, "beta": 124.5}, "sites": [["Mn", "2a", 0, 0, 0], ["Ac", "4e", 0.2195, 0.0929, 0.7506], ["Sn", "2d", 0.5, 0, 0.5], ["S", "4e", 0.1376, 0.1885, 0.451], ["S", "4e", 0.263, 0.6906, 0.4527], ["S", "4e", 0.3461, 0.0149, 0.2473]], "relaxed_in": "r²SCAN", "starting_structure": "a calculated one from the Alexandria database"}, "values": {"anisotropy_constant_MJ_per_m3": 0.038, "anisotropy_energy_meV_per_magnetic_atom": 0.056, "easy_axis": "[1 0 0.19]", "hard_axis": "[102]", "direction_is_clear_of_the_known_error": false, "orbital_moments_μB": {"spins along [1 0 0.19]": {"Mn": 0.007}, "spins along b": {"Mn": 0.005}}}, "ground_state": {"method": "r²SCAN", "program": "dft", "energy_above_hull_meV_per_atom": 2, "magnetic_order": "antiferromagnetic"}, "notes_on_the_results": {"notes": ["In the calculated order, spins are parallel out to 6.70 Å, and opposed in all of the Mn–Mn pairs at 6.93 Å and in all at 6.95 Å. The real crystal's pattern can be another.", "Spin–orbit coupling is added to the collinear state by second variation. In r²SCAN the spin moments within atomic spheres are Mn ±4.21 μB. Without spin–orbit coupling, and on a rough k-mesh, the gap is about 1.0 eV.", "The easiest direction comes out as [1 0 0.19]. Spins along b cost 0.056 meV per magnetic atom more, and along [102], the hardest, 0.106. The barrier between the first two is K = 0.0377 MJ/m³, to within about 0.0006 from the k-points and their smearing. In our tests on insulators semilocal functionals have missed by as much as this K, so which direction is easiest is in some doubt.", "In meV per magnetic atom, the energy along b less that along [1 0 0.19] is made of +0.055 from spin–orbit coupling in second variation and +0.001 from the dipolar fields between the atoms (without a sample's shape). Half the change in each element's spin–orbit energy is Mn +0.020, Ac +0.031, Sn −0.001, S +0.003. That splits what two elements cause together equally between them, and would add up to the first part if second order were exact.", "Orbital moments are means over a site's atoms, projected on orthogonalised (Löwdin) atomic orbitals, in second variation, and positive where parallel to the atom's spin.", "The dipolar part is summed over the spin density of the run without spin–orbit coupling. It leaves out each atom's field on itself, taking an atom to be all the points that lie nearest to it. With touching spheres as the atoms, it would be +0.000 meV per magnetic atom, in place of +0.001.", "In its projected form, r²SCAN sees the spin density only along the direction that is being tested, so a tilt of the spins away from that direction has no exchange field. Symmetry lets the spins cant when they lie along some of these directions. The projected form leaves out the energy of that canting, which can exceed the whole anisotropy, and reverse its sign. Second variation in the multicollinear form, which includes canting but can also give an ion a false anisotropy, above all one of spin ½, would make the whole energy along b less that along [1 0 0.19] +0.060 meV per magnetic atom, in place of +0.056.", "The finest k-mesh has 288 points, with a smearing of 0.05 eV. The directions are compared by their free energies at that smearing. The PAW data and the cutoff, of 528 eV, are the defaults of the DFT code.", "The remaining notes are on the crystal's structure and ground state.", "Without a U, the gap in r²SCAN of a compound with moments on an open d shell can be several times too narrow."]}, "run_times": {"this_property": ["r²SCAN single point (20 atoms, 36 k-points, spin-polarised): 25 s on 8 vCPUs (Intel Xeon).", "NumPy and SciPy, dipolar sum over the spin density: 14 s on 8 vCPUs (Intel Xeon).", "r²SCAN single point with force-theorem magnetic anisotropy, continued from the converged state, 2 runs (20 atoms, 36 k-points, 288-point k-mesh for the non-self-consistent bands, spin-polarised): 4.9 to 5.8 min each on 8 vCPUs (Intel Xeon).", "Together these used 91 vCPU-minutes."]}}